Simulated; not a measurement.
{"formula": "Cs2Hf(BO3)2", "space_group": "R-3m", "property": "Bader charges", "method": {"name": "r²SCAN+rVV10, with Bader's analysis of the density", "program": "our DFT code", "known_error": "In our tests on over 100 crystals, our DFT code's and VASP's mean charges of an element differed by 0.01 e in the median, and by about 0.3 e at most, in perchlorates, where our DFT code's match a calculation with all the electrons."}, "notes": ["A Bader charge is not an oxidation state: in a salt it's usually smaller, and in an alloy it also counts how the atoms share the space.", "Our own script averages the atoms' charges, and gives any maximum of the density on a bond between two like atoms of a non-metal or metalloid to those atoms.", "The values leave out spin–orbit coupling.", "The remaining notes are on the crystal's structure and ground state.", "The gap in r²SCAN+rVV10 is typically 20 to 30% too narrow, by our tests."], "caution": "The crystal's structure or ground state is in some doubt; see the notes after the results.", "structure": {"cell": {"a": 5.354, "c": 20.263}, "sites": [["Cs", "6c", 0, 0, 0.2119], ["Hf", "3a", 0, 0, 0], ["B", "6c", 0, 0, 0.3905], ["O", "18h", 0.1489, 0.8511, 0.608]], "relaxed_in": "r²SCAN+rVV10", "starting_structure": "a calculated one, made by putting other elements into a structure from the Materials Project or the Crystallography Open Database and relaxing it with the learned potential PET-OMat"}, "values": {"mean_charges_e": {"Cs": 0.85, "Hf": 2.79, "B": 2.41, "O": -1.55}, "mean_basin_volumes_Å3": {"Cs": 30.4, "Hf": 10.0, "B": 1.7, "O": 15.5}}, "ground_state": {"method": "r²SCAN+rVV10", "program": "our DFT code", "energy_above_hull_meV_per_atom": 0, "magnetic_order": "none"}, "notes_on_the_results": {"notes": ["The remaining notes are on the crystal's structure and ground state.", "The crystal's strongest bonds, judged by their lengths, formed layers before its relaxation, and now form a three-dimensional network."]}, "run_times": {"this_property": ["Our DFT code, r²SCAN+rVV10 single point with Bader charges (11 atoms, 245 k-points): 15 s on 4 vCPUs (AMD EPYC)."]}}